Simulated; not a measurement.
{"formula": "Mg3Nb6O11", "space_group": "P-3m1", "property": "lattice thermal conductivity", "of": {"temperature_K": 600}, "method": {"name": "the phonons' Boltzmann equation with three-phonon, four-phonon and isotope scattering, and wave-like tunnelling between branches, on forces from r²SCAN", "program": "The DFT code, phono3py 4.13 and FourPhonon 1.3, with our own scripts for the force constants", "known_error": "In our test of r²SCAN near 300 K on 44 crystals that are bonded in three dimensions, it lay typically 13% above single crystals' measured values and 50% above polycrystals', and one in ten was off by a factor of 2."}, "notes": ["The conductivity is a mean over directions, for the perfect lattice as it is at 0 K, whether or not that survives to this temperature.", "The force constants were fitted to the forces in 70 randomly displaced supercells, with Born charges found by perturbation theory with r²SCAN.", "The strongest bonds set the cubic forces' share, which says little of a loosely held atom.", "The carriers' medians are weighted by the heat that each mode carries, and that of the free path needn't be the product of the other two. These medians follow whichever modes still carry the heat, so more scattering can raise them.", "Branches are counted from the lowest at each wavevector.", "The phonons' mesh has 343 wavevectors, and a listed mode's share of the heat is that of all its equivalent wavevectors together. The modes nearest Γ also stand for the longer waves that the mesh misses, so their shares, and those of the lowest frequencies, depend on the mesh.", "Tunnelling between branches is in the conductivity, and is left out of the shares of the heat and of the medians. Tunnelling isn't calculated again for any figure in grains, with one isotope or without four-phonon scattering.", "The grains' walls are taken to scatter every phonon.", "Wavevectors q are in the reciprocal axes of the conventional cell."], "values": {"conductivity_W_per_m_K": 7.9, "conductivity_by_axis_W_per_m_K": {"a": 8.4, "b": 8.4, "c": 7.0}, "isotopically_pure_conductivity_W_per_m_K": 8.0, "conductivity_in_100_nm_grains_W_per_m_K": 5.1, "lattice_thermal_diffusivity_mm2_per_s": 2.4, "isochoric_heat_capacity_MJ_per_m3_K": 3.25, "heat_carriers": {"median_free_path_nm": 46, "median_speed_km_per_s": 4.0, "median_lifetime_ps": 10, "percent_of_heat_capacity_that_carries_half_the_heat": 0.57}, "frequency_below_which_heat_is_carried_cm-1": {"50%": 80, "90%": 216}, "percent_of_heat_by_frequency_cm-1": {"0 to 50": 28, "50 to 100": 38, "100 to 150": 20, "150 to 200": 3, "200 to 250": 4, "250 to 300": 3, "over 300": 5}, "percent_of_heat_by_branch": {"1": 23, "2": 32, "3": 30, "4": 1, "5": 1, "6": 2, "7 to 60": 12}, "modes_that_carry_the_most_heat": [{"branch": 3, "at": "q = (1/7, 0, 0)", "equivalent_wavevectors": 6, "frequency_cm-1": 70, "speed_km_per_s": 7.5, "lifetime_ps": 17, "percent_of_heat": 7.7}, {"branch": 2, "at": "q = (1/7, 0, 0)", "equivalent_wavevectors": 6, "frequency_cm-1": 38, "speed_km_per_s": 4.1, "lifetime_ps": 33, "percent_of_heat": 4.5}, {"branch": 2, "at": "q = (0, 1/7, 1/7)", "equivalent_wavevectors": 6, "frequency_cm-1": 48, "speed_km_per_s": 4.2, "lifetime_ps": 38, "percent_of_heat": 4.5}, {"branch": 1, "at": "q = (0, 1/7, 1/7)", "equivalent_wavevectors": 6, "frequency_cm-1": 46, "speed_km_per_s": 4.0, "lifetime_ps": 40, "percent_of_heat": 4.1}, {"branch": 3, "at": "q = (0, 0, 1/7)", "equivalent_wavevectors": 2, "frequency_cm-1": 49, "speed_km_per_s": 7.5, "lifetime_ps": 37, "percent_of_heat": 3.9}, {"branch": 3, "at": "q = (1/7, 0, 1/7)", "equivalent_wavevectors": 6, "frequency_cm-1": 81, "speed_km_per_s": 6.8, "lifetime_ps": 12, "percent_of_heat": 3.6}, {"branch": 2, "at": "q = (1/7, 0, 1/7)", "equivalent_wavevectors": 6, "frequency_cm-1": 47, "speed_km_per_s": 4.2, "lifetime_ps": 24, "percent_of_heat": 2.8}, {"branch": 1, "at": "q = (1/7, 0, 0)", "equivalent_wavevectors": 6, "frequency_cm-1": 35, "speed_km_per_s": 4.0, "lifetime_ps": 22, "percent_of_heat": 2.8}], "heat_capacity_weighted_anharmonic_linewidth_percent_of_frequency": 1.8, "cubic_forces_at_classical_thermal_displacements_percent_of_harmonic": 18, "four_phonon_percent_of_heat_carrying_phonons_scattering": 4, "tunnelling_percent_of_conductivity": 6}, "structure": {"cell": {"a": 6.049, "c": 7.467}, "sites": [["Mg", "1a", 0, 0, 0], ["Mg", "2d", "1/3", "2/3", 0.0765], ["Nb", "6i", 0.1544, 0.8456, 0.653], ["O", "2d", "1/3", "2/3", 0.8123], ["O", "3f", 0.5, 0, 0.5], ["O", "6i", 0.1559, 0.8441, 0.1733]], "relaxed_in": "r²SCAN", "starting_structure": "a measured one from the Crystallography Open Database"}, "ground_state": {"method": "r²SCAN", "program": "dft", "energy_above_hull_meV_per_atom": 0, "magnetic_order": "none"}, "notes_on_the_results": {"notes": ["The conductivity would be 4% higher without four-phonon scattering, and unchanged in the relaxation-time approximation.", "Our own correction for the longest sound waves, which phono3py's mesh samples poorly, gives 16% of the conductivity.", "A separate calculation of its harmonic spectrum, by frozen waves, found no imaginary mode at its own wavevectors.", "The remaining notes are on the crystal's structure and ground state.", "At its size, the gap in r²SCAN is typically 20 to 40% too narrow, by our tests, and can be under half the real one."]}, "run_times": {"this_property": ["Drawing of randomly displaced supercells: 2 s on 4 vCPUs (Intel Xeon).", "r²SCAN single point, 74 runs: from 10 s (60 atoms, 2×2×2 k-mesh) to 62 s (100 atoms, 18 k-points) on 16 vCPUs, summing to 26 min.", "r²SCAN DFPT permittivity and Born charges with their ground state (20 atoms, 5×5×5 k-mesh, 5×5×5 k-mesh for the density and further k-points of its own for the field's response): 12 s on 16 vCPUs (AMD EPYC).", "phono3py and FourPhonon, phonon Boltzmann transport with three-phonon scattering and randomly sampled four-phonon processes, after a fit of force constants to given forces (20 atoms, 343 three-phonon q-points): 3.0 min on 16 vCPUs (Intel Xeon).", "Together these used 7.9 vCPU-hours."]}}